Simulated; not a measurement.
{"formula": "Rb3NdTb2Se6", "space_group": "C2/m", "property": "effective masses", "method": {"name": "r²SCAN+rVV10 without spin–orbit coupling or phonons, as the bare bands' conductivity masses, averaged over each edge's carriers at 300 K", "program": "Our DFT code and BoltzTraP2 26.3.1", "known_error": "We have no test with 4f electrons in the core, and in our tests against HSE06 with spin–orbit coupling, r²SCAN's mean masses were 8% off for the electrons of 12 semiconductors and 13% off for the holes of nine, which were mostly too light."}, "notes": ["A carrier's mass is the harmonic mean over directions.", "The distance to the next band is the least at one k-point, among the states within 0.1 eV of the edge.", "Real 4f levels, which are left out, can lie within the gap, and then take the place of a band edge.", "Coordinates of k are in the reciprocal axes of the conventional cell.", "The remaining notes are on the crystal's structure and ground state.", "Nd and Tb are calculated as trivalent, with their 4f electrons held in the core, so those moments and levels are left out. Their PAW files are pslibrary's, regenerated with an added f projector that was set by agreement with VASP.", "The gap in r²SCAN+rVV10 is usually too narrow, but the 4f levels that are left out, above all Pr's and Tb's, can really lie inside a wide gap, and make the real one narrower still."], "structure": {"cell": {"a": 7.362, "b": 12.751, "c": 8.276, "beta": 107.26}, "sites": [["Rb", "2a", 0, 0, 0], ["Rb", "4g", 0, 0.335, 0], ["Nd", "2d", 0, 0.5, 0.5], ["Tb", "4h", 0, 0.1669, 0.5], ["Se", "4i", 0.2259, 0, 0.6995], ["Se", "8j", 0.2371, 0.3297, 0.7002]], "relaxed_in": "r²SCAN+rVV10", "starting_structure": "a calculated one from the Alexandria database"}, "values": {"electron_mass_mₑ": 0.52, "electron_masses_by_direction_mₑ": {"along b": 0.46, "along a": 0.47, "normal to the ab plane": 0.7}, "electron_density_of_states_mass_mₑ": 1.3, "effective_density_of_conduction_states_at_300_K_per_cm3": 3.8e+19, "conduction_bottom_at": "zone-boundary point k = (0, 1, 0)", "distance_to_the_next_conduction_band_eV": 0.34, "hole_mass_mₑ": 0.74, "hole_masses_by_direction_mₑ": {"along a": 0.54, "along b": 0.54, "normal to the ab plane": 3.3}, "hole_density_of_states_mass_mₑ": 1.4, "effective_density_of_valence_states_at_300_K_per_cm3": 4.3e+19, "valence_top_at": "Γ", "distance_to_the_next_valence_band_eV": 0.0}, "ground_state": {"method": "r²SCAN+rVV10", "program": "our DFT code", "energy_above_hull_meV_per_atom": 2, "magnetic_order_without_4f_moments": "none"}, "notes_on_the_results": {"notes": ["Two bands meet at the valence top, to within 5 meV."]}, "run_times": {"this_property": ["Our DFT code, r²SCAN+rVV10 single point with band energies, 6 runs (12 atoms, 3×3×3 k-mesh): from 13 s (bands at 55 k-points) to 37 s (bands at 320 k-points) on 16 vCPUs (Intel Xeon), summing to 2.3 min.", "BoltzTraP2, band interpolation and Boltzmann transport (12 atoms, 6 bands, 683 irreducible k-points): 41 s on 4 vCPUs (AMD EPYC).", "Together these used 40 vCPU-minutes."]}}